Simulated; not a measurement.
{"formula": "ZnGa3ON3", "space_group": "P1", "property": "relaxed structure and formation energy", "method": {"name": "r²SCAN", "program": "dft", "known_error": "On compounds other than oxides and halides in our tests, it missed measured formation enthalpies by 0.06 eV per atom and volumes by 1.6% on average. Its competing phases and elements may have used any of our builds. Put on one zero, their energies agreed within 0.13 meV per atom in nine of ten, but about one magnetic run in fifty ended in another state."}, "notes": ["A learned potential took the relaxation's first steps, and DFT finished it. No distortion of lower symmetry was looked for, except any that an order of spins or orbitals brings, so the crystal may be unstable against one.", "The hull is built from a list of measured and predicted phases of these elements, in the same method. Most of those were relaxed by a learned potential and then loosely by DFT, which in a few left the potential's cell as it was.", "A label such as Zn1 counts that element's sites, in the structure's order.", "The formation energy is relative to hcp Zn, α-Ga, O₂ molecules and N₂ molecules.", "Our list of phases has no other structure of this formula, so none was compared.", "The relaxed crystal is itself among the listed phases, one from the Materials Project."], "caution": "Some of these results are doubtful; see the notes after them.", "structure": {"cell": {"a": 6.416, "b": 6.419, "c": 10.4, "alpha": 90.01, "beta": 90.01, "gamma": 119.99}, "sites": [["Zn", "1a", 0, 0, 0], ["Zn", "1a", 0.0006, 0.4997, 0.0031], ["Zn", "1a", 0.1775, 0.8383, 0.7593], ["Zn", "1a", 0.6574, 0.8277, 0.7571], ["Ga", "1a", 0.0057, 0.01, 0.4845], ["Ga", "1a", 0.1679, 0.8331, 0.2332], ["Ga", "1a", 0.1686, 0.3346, 0.2336], ["Ga", "1a", 0.1763, 0.3361, 0.7429], ["Ga", "1a", 0.4975, 0.4923, 0.4859], ["Ga", "1a", 0.4978, 0.497, 0.9951], ["Ga", "1a", 0.5011, 0.0013, 0.9938], ["Ga", "1a", 0.5058, 0.0098, 0.4855], ["Ga", "1a", 0.6576, 0.326, 0.7445], ["Ga", "1a", 0.6659, 0.8318, 0.2355], ["Ga", "1a", 0.667, 0.3339, 0.2362], ["Ga", "1a", 0.9961, 0.4918, 0.4857], ["O", "1a", 0.005, 0.0114, 0.7873], ["O", "1a", 0.1671, 0.834, 0.5434], ["O", "1a", 0.6687, 0.8345, 0.5417], ["O", "1a", 0.9949, 0.4873, 0.7872], ["N", "1a", 0.0003, 0.9994, 0.3029], ["N", "1a", 0.0009, 0.5006, 0.303], ["N", "1a", 0.1688, 0.3358, 0.5532], ["N", "1a", 0.1747, 0.3365, 0.0526], ["N", "1a", 0.1763, 0.8382, 0.0516], ["N", "1a", 0.4976, 0.4904, 0.8035], ["N", "1a", 0.5011, 0.5006, 0.3037], ["N", "1a", 0.5006, 0.9995, 0.3041], ["N", "1a", 0.5099, 0.0111, 0.805], ["N", "1a", 0.6583, 0.8279, 0.0526], ["N", "1a", 0.6595, 0.3299, 0.0539], ["N", "1a", 0.6684, 0.3353, 0.5536]], "relaxed_in": "r²SCAN", "before_relaxation": {"source": "a calculated one from the Open Quantum Materials Database", "space_group": "P1", "cell": {"a": 6.438, "b": 6.439, "c": 10.427, "alpha": 90.01, "beta": 90.01, "gamma": 119.97}, "sites": [["Zn", "1a", 0, 0, 0], ["Zn", "1a", 0.0006, 0.5002, 0.0029], ["Zn", "1a", 0.1784, 0.8393, 0.7582], ["Zn", "1a", 0.6561, 0.8275, 0.7566], ["Ga", "1a", 0.0058, 0.0105, 0.4853], ["Ga", "1a", 0.1679, 0.8329, 0.2341], ["Ga", "1a", 0.1686, 0.3346, 0.2339], ["Ga", "1a", 0.1766, 0.3366, 0.7442], ["Ga", "1a", 0.4968, 0.4914, 0.4866], ["Ga", "1a", 0.4985, 0.498, 0.996], ["Ga", "1a", 0.501, 0.0014, 0.9947], ["Ga", "1a", 0.5058, 0.0103, 0.4863], ["Ga", "1a", 0.6568, 0.3263, 0.7455], ["Ga", "1a", 0.6661, 0.832, 0.2365], ["Ga", "1a", 0.6672, 0.334, 0.2369], ["Ga", "1a", 0.9954, 0.4907, 0.4866], ["O", "1a", 0.0042, 0.0115, 0.7889], ["O", "1a", 0.1666, 0.8334, 0.5451], ["O", "1a", 0.6684, 0.8341, 0.5436], ["O", "1a", 0.9945, 0.4877, 0.7889], ["N", "1a", 0.0004, 0.9995, 0.3036], ["N", "1a", 0.001, 0.5005, 0.3038], ["N", "1a", 0.1686, 0.3359, 0.5547], ["N", "1a", 0.1753, 0.3371, 0.0528], ["N", "1a", 0.1766, 0.8386, 0.0525], ["N", "1a", 0.4978, 0.4909, 0.8046], ["N", "1a", 0.501, 0.5006, 0.3044], ["N", "1a", 0.5005, 0.9994, 0.3049], ["N", "1a", 0.5102, 0.0119, 0.8062], ["N", "1a", 0.6586, 0.8286, 0.0534], ["N", "1a", 0.6596, 0.33, 0.0544], ["N", "1a", 0.6682, 0.3355, 0.5549]]}}, "values": {"formation_energy_eV_per_atom": -0.821, "energy_above_hull_meV_per_atom": 82, "cohesive_energy_eV_per_atom": 4.22, "band_gap_eV": 0.0, "states_at_fermi_level_per_eV_per_atom": 0.005, "unenhanced_sommerfeld_coefficient_mJ_per_K2_per_mol_of_atoms": 0.012, "density_g_per_cm3": 5.95, "volume_Å3_per_atom": 11.59, "magnetic_order": "none", "dimensions_of_bonding": 3, "is_polar": true, "nearest_neighbours_Å": {"Ga–N": 1.86, "Ga–O": 1.86, "Zn–N": 1.91}, "neighbours": {"Zn1 and Zn2": "3 N at 1.94 to 1.98 Å and 1 O at 2.21 to 2.25 Å [ZnN₃O tetrahedron, uneven bonds, angles 104 to 114°]", "Zn3": "1 N at 1.91 Å and 3 O (1 at 1.94, 1 at 1.97 and 1 at 2.25 Å) [ZnNO₃ tetrahedron, uneven bonds, angles 98 to 119°]", "Zn4": "2 N at 1.91 and 1.94 Å and 2 O at 1.96 and 2.24 Å [ZnN₂O₂ tetrahedron, uneven bonds, angles 98 to 118°]", "Ga1, Ga4 and Ga8": "2 N at 1.89 to 1.97 Å and 2 O at 1.86 to 1.98 Å [GaN₂O₂, with angles of 103 to 116°]", "Ga2, Ga3, Ga10 and Ga11": "4 N at 1.88 to 2.00 Å [GaN₄ tetrahedron]", "Ga5, Ga9 and Ga12": "3 N at 1.86 to 1.99 Å and 1 O at 1.93 to 2.00 Å [GaN₃O tetrahedron, angles 102 to 114°]", "Ga6 and Ga7": "4 N at 1.89 to 1.99 Å [GaN₄ tetrahedron]", "O1": "1 Ga at 1.86 Å and 3 Zn (1 at 1.94, 1 at 1.96 and 1 at 2.21 Å)", "O2 and O3": "3 Ga at 1.97 to 2.00 Å and 1 Zn at 2.24 to 2.25 Å", "O4": "2 Ga at 1.91 and 1.93 Å and 2 Zn at 1.97 and 2.25 Å", "N1, N2, N3, N7, N8 and N12": "4 Ga at 1.89 to 2.00 Å", "N4, N5 and N9": "2 Ga at 1.86 to 1.96 Å and 2 Zn at 1.91 to 1.95 Å", "N6, N10 and N11": "3 Ga at 1.89 to 1.99 Å and 1 Zn at 1.94 to 1.98 Å"}, "shortest_distances_of_other_pairs_Å": {"Zn–Ga": 3.03, "Ga–Ga": 3.08, "Zn–Zn": 3.11}, "lowest_mixture_of_other_formulas": [{"formula": "GaN", "space_group": "P6_3mc", "share_of_atoms": 0.5, "formation_energy_eV_per_atom": -0.653, "structure_is_from": "the Materials Project"}, {"formula": "ZnGaON", "space_group": "P3m1", "share_of_atoms": 0.5, "formation_energy_eV_per_atom": -1.154, "structure_is_from": "our own calculations"}], "energy_above_that_mixture_meV_per_atom": 82}, "notes_on_the_results": {"notes": ["The states at the Fermi level are averaged over about 0.1 eV. The mesh of k-points doesn't resolve so few, so they and the Sommerfeld coefficient are only rough.", "Through its 1 to 3 O and 1 to 3 N, each Zn shares corners with 3 to 4 Zn (Zn–O/N–Zn 97 to 116°) and 8 to 9 Ga. Through its 0 to 2 O and 2 to 4 N, each Ga shares corners with 1 to 6 Zn and 6 to 11 Ga (Ga–N/O–Ga 106 to 119°).", "No lower state came from starting with parallel spins.", "Any gap is under 0.05 eV, as the valence and conduction bands touch or nearly do. They are at most 0.01 eV apart.", "Its bands, in r²SCAN, touch or overlap only slightly, and that functional can close a real gap."]}, "run_times": {"relaxation_and_ground_state": ["The learned potential PET-MAD, first guess at the structure, which DFT may not use (32 atoms): 16 s on 4 vCPUs (Intel Xeon).", "r²SCAN single point, 5 runs (32 atoms): from 22 s (108 k-points, light settings) to 76 s (256 k-points) on 16 vCPUs (AMD EPYC), summing to 3.5 min.", "r²SCAN relaxation (32 atoms, 108 k-points, 4 steps): 48 s on 16 vCPUs (AMD EPYC).", "r²SCAN single point with band energies, 3 runs (32 atoms, 120 k-points): from 44 s (bands at 17 k-points) to 2.0 min (bands at 305 k-points) on 16 vCPUs (AMD EPYC), summing to 3.5 min.", "Together these used 2.1 vCPU-hours."]}}